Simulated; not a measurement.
{"formula": "Nb2AlC", "space_group": "P6_3/mmc", "property": "relaxed structure and ground state", "method": {"name": "vdW-DF3-opt2", "program": "VASP 6.6.1", "in_general": "The crystal is relaxed with density functional theory in VASP, a plane-wave PAW code, using vdW-DF3-opt2, a nonlocal van der Waals functional, with spin. DFT starts from a learned potential's guess (PET-MAD or PET-OMat) where that lies near the starting structure, and from the starting structure too where the guess goes far. A few collinear magnetic orders are tried wherever a moment survives, and the relaxation keeps the starting symmetry unless such an order lowers it. All this is at 0 K, for perfectly ordered crystals, without zero-point energy, spin–orbit coupling or a Hubbard U. VASP gives the energies, forces and stresses, and our own optimiser moves the atoms and the cell, with the stress corrected for the finite cutoff."}, "values": {"volume_Å3_per_atom": 14.48, "density_g_per_cm3": 6.44, "formation_energy_eV_per_atom": -0.574, "band_gap_eV": 0.0, "magnetic_order": "none"}, "structure": {"cell": {"a": 3.105, "c": 13.875}, "sites": [["Nb", "4f", "1/3", "2/3", 0.5895], ["Al", "2c", "1/3", "2/3", 0.25], ["C", "2a", 0, 0, 0]], "relaxed_in": "vdW-DF3-opt2", "starting_structure": "a calculated one from the Materials Project", "before_relaxation": {"space_group": "P6_3/mmc", "cell": {"a": 3.123, "c": 13.938}, "sites": [["Nb", "4f", "1/3", "2/3", 0.5897], ["Al", "2c", "1/3", "2/3", 0.25], ["C", "2a", 0, 0, 0]]}}, "notes_on_the_results": {"notes": ["Relaxed Nb₂AlC: space group P6_3/mmc, 8 atoms in the primitive cell, 14.48 Å³ per atom, 6.44 g/cm³", "Neighbours: Nb has 3 C at 2.18 Å, 3 Al at 2.86 Å and 9 Nb (3 at 3.06 and 6 at 3.10 Å). Al has 6 Nb at 2.86 Å and 6 Al at 3.10 Å [anticuboctahedron]. C has 6 Nb at 2.18 Å [CNb₆ octahedron].", "Formation energy: −0.574 eV per atom, from bcc Nb (space group Im-3m), fcc Al (space group Fm-3m) and graphite (space group P6_3/mmc).", "Magnetism: no moments. No lower state came from starting with parallel spins.", "Band gap (vdW-DF3-opt2): none, so it is a metal. The density of states at the Fermi level, averaged over about 0.1 eV, is 0.43 per eV per atom."]}, "run_times": {"this_calculation": ["VASP, vdW-DF3-opt2 single point, 4 runs (8 atoms): from 30 s (300 k-points, light settings) to 2.0 min (300 k-points, spin-polarised, light settings) on 16 vCPUs, summing to 3.8 min.", "The learned potential PET-OMat, finite-difference Hessian to precondition DFT's relaxation, 2 runs (8 atoms): 12 s each on 4 vCPUs (AMD EPYC).", "VASP, vdW-DF3-opt2 relaxation, 2 runs (8 atoms, 4 steps): 86 s (300 k-points) and 2.9 min (507 k-points) on 16 vCPUs.", "VASP, vdW-DF3-opt2 single point with band energies (8 atoms, 507 k-points, bands at 114 k-points): 1.8 min on 16 vCPUs (Intel Xeon).", "Together these used 2.7 vCPU-hours."]}}